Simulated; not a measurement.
{"formula": "Ba2ZnNpO6", "space_group": "Fm-3m", "property": "relaxed structure and formation energy", "method": {"name": "r²SCAN+U (U = 1 eV on Np)", "program": "dft", "known_error": "On 18 oxides and halides of Np and Pu in our tests, each left out of the fit of its elements' energies, it missed measured formation enthalpies by 0.04 eV per atom on average, but, partly against estimated enthalpies, it put some halides 0.05 to 0.27 too low."}, "notes": ["A learned potential took the relaxation's first steps, and DFT finished it. No distortion of lower symmetry was looked for, except any that an order of spins or orbitals brings, so the crystal may be unstable against one.", "The values with spin–orbit coupling rest on a further run, with no atom moved and the spins started along c. All the others leave it out.", "The hull is built from a list of measured and predicted phases of these elements, in the same method. Most of those were relaxed by a learned potential and then loosely by DFT, which in a few left the potential's cell as it was.", "The energies of the metals with a U, and of O₂, F₂ and Cl₂, each have a shift that is fitted to measured formation enthalpies.", "The formation energy is relative to bcc Ba, hcp Zn, Np's fitted energy and O₂'s fitted energy.", "Our list of phases has no other structure of this formula, so none was compared.", "The moments on neptunium are the spins alone, without the orbital moment, which opposes the spin and is usually as large or larger. The real moments on neptunium, and their order, may be quite different, or they may vanish.", "Neptunium has no stable isotope, so this crystal is radioactive.", "Its gap is called direct or indirect in the zone of the magnetic cell, which is twice as large as the crystal's primitive cell and folds its bands.", "The formation energy isn't corrected for spin–orbit coupling.", "In our tests on NpO₂ and PuO₂, the gap in r²SCAN+U was 0.9 to 1.4 eV too narrow (against the measured gaps in McCleskey et al., J. Appl. Phys. 113, 013515, 2013).", "With spin–orbit coupling a gap in r²SCAN+U is usually too narrow, so it needn't be nearer the real one than the gap without.", "r²SCAN+U can choose the wrong magnetic order, or give one to a crystal that really has none."], "caution": "Some of these results are doubtful; see the notes after them.", "values": {"formation_energy_eV_per_atom": -2.931, "energy_above_hull_meV_per_atom": 0, "band_gap_eV": 2.54, "gap_is_direct": true, "least_direct_gap_eV": 2.54, "density_g_per_cm3": 7.65, "volume_Å3_per_atom": 14.61, "magnetic_order": "antiferromagnetic", "kind_of_order_is_decided_in_this_method": true, "net_moment_μB_per_formula_unit": 0.0, "band_gap_with_spin_orbit_eV": 2.2, "dimensions_of_bonding": 3, "is_polar": false, "nearest_neighbours_Å": {"Np–O": 2.06, "Zn–O": 2.12, "Ba–O": 2.96}, "neighbours": {"Ba": "12 O at 2.96 Å [BaO₁₂ cuboctahedron]", "Zn": "6 O at 2.12 Å [ZnO₆ octahedron]", "Np": "6 O at 2.06 Å [NpO₆ octahedron]", "O": "1 Np at 2.06 Å, 1 Zn at 2.12 Å and 4 Ba at 2.96 Å"}, "shortest_distances_of_other_pairs_Å": {"Ba–Zn": 3.62, "Ba–Np": 3.62}, "lowest_mixture_of_other_formulas": [{"formula": "Ba2NpO5", "space_group": "C2/c", "share_of_atoms": 0.8, "formation_energy_eV_per_atom": -3.226, "structure_is_from": "Alexandria"}, {"formula": "ZnO", "space_group": "P6_3mc", "share_of_atoms": 0.2, "formation_energy_eV_per_atom": -1.71, "structure_is_from": "the Materials Project"}], "energy_above_that_mixture_meV_per_atom": -8}, "structure": {"cell": {"a": 8.361}, "sites": [["Ba", "8c", 0.25, 0.25, 0.25], ["Zn", "4a", 0, 0, 0], ["Np", "4b", 0.5, 0.5, 0.5], ["O", "24e", 0.2531, 0, 0]], "relaxed_in": "r²SCAN+U (U = 1 eV on Np)", "before_relaxation": {"source": "a calculated one from the Alexandria database", "space_group": "Fm-3m", "cell": {"a": 8.46}, "sites": [["Ba", "8c", 0.25, 0.25, 0.25], ["Zn", "4a", 0, 0, 0], ["Np", "4b", 0.5, 0.5, 0.5], ["O", "24e", 0.2544, 0, 0]]}}, "notes_on_the_results": {"notes": ["Through its 12 O, Ba shares faces with 6 Ba, 4 Zn and 4 Np, and corners with 12 Ba. Through its 6 O, Zn shares faces with 8 Ba, and corners with 6 Np. Through its 6 O, Np shares faces with 8 Ba, and corners with 6 Zn.", "The relaxed crystal is itself among the listed phases, one built by analogy with a form of Ba₂ZnPuO₆.", "Occupations of the f shells' natural orbitals, out of 1 for each spin, with U = 1 eV on Np: Np, majority 1.00, 0.37 × 3, 0.14 × 3 and minority 0.26 × 3, 0.13 × 3, 0.00. These 5f orbitals are found without spin–orbit coupling, which would mix them, so the real states are combinations of them.", "The electrons with a U may settle in several states, and this is the lowest that a search found in this cell."]}, "run_times": {"relaxation_and_ground_state": ["The learned potential PET-OMat, first guess at the structure, which DFT may not use (10 atoms): 11 s on 4 vCPUs (AMD EPYC).", "r²SCAN+U single point, 11 runs: from 4 s (10 atoms, 4×4×4 k-mesh, light settings) to 20 s (20 atoms, 36 k-points, spin-polarised, light settings) on 4 vCPUs, summing to 2.1 min.", "r²SCAN+U single point (20 atoms, 216 k-points, spin-polarised): 32 s on 16 vCPUs (Intel Xeon).", "r²SCAN+U search for the lowest filling of the orbitals, 2 runs (spin-polarised, light settings): 7 s (20 atoms, 8 k-points) and 53 s (10 atoms, 16 k-points) on 4 vCPUs (Intel Xeon).", "r²SCAN+U relaxation (10 atoms, 4×4×4 k-mesh, spin-polarised, 5 steps): 23 s on 4 vCPUs (Intel Xeon).", "r²SCAN+U single point with band energies, 2 runs (20 atoms, 216 k-points, spin-polarised): 32 s (bands at 27 k-points) and 48 s (bands at 65 k-points) on 16 vCPUs (Intel Xeon).", "r²SCAN+U single point with band energies (20 atoms, 36 k-points, bands at 10 k-points, spin-polarised): 30 s on 4 vCPUs (AMD EPYC).", "r²SCAN+U+SOC single point with band energies, 2 runs (20 atoms, 36 k-points): 82 s (bands at 10 k-points) and 7.2 min (with a search for the band edges over many further k-points) on 16 vCPUs (Intel Xeon).", "Together these used 3.1 vCPU-hours."]}}